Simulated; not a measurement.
{"formula": "TeSe2", "space_group": "P1", "property": "large polarons", "method": {"name": "r²SCAN+rVV10, by Fröhlich's model and Feynman's solution of it, from the band masses, the Born charges and the vibrations at Γ, with the response to a field in r²SCAN", "program": "dft", "known_error": "In our tests on six simple semiconductors and halides, the electrons' coupling lay within 20% of the value that follows from measurements in five (listed by Devreese, arXiv:cond-mat/0004497) and was half of it in CuCl (whose measured phonon we took from memory), and holes, edges of d or f bands and compounds of Pb, Bi or Po weren't tested."}, "notes": ["Spin–orbit coupling is left out. Where an edge is made of the levels of Te or Se, other than s levels, it can change that carrier's mass severalfold, and the other values change with the mass.", "Masses are in electron masses, at the polar phonons' energy from each band edge, and α is the Fröhlich coupling. The model leaves out short-range forces, which can trap a carrier whatever its α.", "Here k is in the reciprocal vectors of the cell that is given.", "The remaining notes are on the crystal's structure and ground state.", "Without spin–orbit coupling, a narrow gap in r²SCAN+rVV10 of a compound of Sb, Te, Hg or Tl can be too wide as well as too narrow."], "caution": "Some of these results are doubtful; see the notes after them.", "values": {"electron_frohlich_coupling": 0.182, "electron_polaron_binding_meV": 2.7, "electron_polaron_mass_m_e": 0.18, "hole_frohlich_coupling": null, "hole_polaron_binding_meV": null, "hole_polaron_mass_m_e": null, "mean_longitudinal_polar_phonon_meV": 15}, "structure": {"cell": {"a": 4.347, "b": 5.297, "c": 7.586, "alpha": 90.43, "beta": 90.72, "gamma": 90.34}, "sites": [["Te", "1a", 0, 0, 0], ["Te", "1a", 0.4134, 0.6482, 0.1375], ["Se", "1a", 0.3912, 0.3296, 0.8771], ["Se", "1a", 0.5907, 0.9794, 0.5094], ["Se", "1a", 0.9226, 0.6515, 0.6199], ["Se", "1a", 0.9254, 0.3112, 0.4011]], "relaxed_in": "r²SCAN+rVV10", "starting_structure": "a calculated one from the Alexandria database"}, "ground_state": {"method": "r²SCAN+rVV10", "program": "dft", "energy_above_hull_meV_per_atom": 21, "magnetic_order": "none"}, "notes_on_the_results": {"notes": ["ε∞ is 16.07 and ε₀ is 20.6, and 1/ε∞ − 1/ε₀, as a mean over directions, is 0.0139. The longitudinal polar modes that screen most lie between 7 and 22 meV. One mean stands for them only roughly.", "Electrons, at a point near k = (0.32, −0.5, 0): the conductivity mass is 0.17, and α uses ⟨√m⟩² = 0.17. Summed over the polar modes, α is 0.18, and with a mean phonon of 15 meV the length √(ħ/2mω) is 38.9 Å. The polaron is bound by 2.7 meV, and its mass is 0.18. Another valley at the zone-boundary point k = (0, 0.5, 0), 0.13 eV further from the gap, is left out.", "Holes, at a point near k = (0.14, −0.5, 0): the conductivity mass is 0.26, and α uses ⟨√m⟩² = 0.46. Summed over the polar modes, α is 0.32, and with a mean phonon of 15 meV the length √(ħ/2mω) is 23.7 Å. The polaron is bound by 4.6 meV, and its mass is 0.28. With the band's anisotropy, the coupling is taken to add to the polaron's mass as α = 0.52 would in a round band. By direction and band, the masses run from about 0.088 to 3.4 or more, so one mass stands for them only roughly. None of these numbers for the holes counts as a value, since in r²SCAN+rVV10 another valley at a point near k = (0.39, 0.5, −0.18), or a flat stretch of the band, lies within 0.05 eV of their edge, and the model leaves that out.", "With so narrow a calculated gap, ε∞ and a light band's mass can be far off, and the polarons' values with them.", "The remaining notes are on the crystal's structure and ground state.", "The crystal lies 21 meV per atom above another structure of this formula, one from the Materials Project in space group C2."]}, "run_times": {"this_property": ["r²SCAN+rVV10 finite-difference Γ-point phonons with their ground state (6 atoms, 224 k-points): 5.7 min on 16 vCPUs (Intel Xeon).", "r²SCAN DFPT permittivity and Born charges with their ground state (6 atoms, 224 k-points, 630-point k-mesh for the density and further k-points of its own for the field's response): 2.1 min on 16 vCPUs (Intel Xeon).", "r²SCAN+rVV10 single point with band energies, 3 runs (6 atoms, 120 k-points): from 10 s (bands at 67 k-points) to 18 s (bands at 392 k-points) on 16 vCPUs (Intel Xeon), summing to 45 s.", "r²SCAN+rVV10 single point with band energies, 6 runs (6 atoms, 120 k-points): from 21 s (bands at 1 k-point) to 42 s (bands at 52 k-points) on 4 vCPUs (Intel Xeon), summing to 2.9 min.", "Together these used 2.5 vCPU-hours."]}}